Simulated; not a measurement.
{"formula": "Sc5Te6", "space_group": "C2/m", "property": "plasma frequency and Fermi velocity", "method": {"name": "r²SCAN+rVV10", "program": "The DFT code and BoltzTraP2 26.3.1", "known_error": "In our tests on 28 metals, its plasma frequencies missed the measured ones by 13% in the median and were mostly too high, most of all in the magnets Fe and FeSn, at 1.7 and 2.6 times the measured."}, "notes": ["BoltzTraP2 interpolated the bands from 1550 irreducible k-points. The sums over the Fermi surface are at 300 K, without spin–orbit coupling. The plasma frequency is Drude's, unscreened. All electrons are taken to have one mean free path λ, which isn't calculated. Correlations that make electrons heavier are left out."], "values": {"plasma_frequency_eV": 3.46, "rms_fermi_velocity_1e5_m_per_s": 4.64, "resistivity_times_mean_free_path_1e-16_ohm_m2": 20.1, "lowest_plasma_frequency_eV": 3.2, "highest_plasma_frequency_eV": 3.8, "resistivity_times_mean_free_path_along_best_axis_1e-16_ohm_m2": 16.8, "resistivity_times_mean_free_path_along_worst_axis_1e-16_ohm_m2": 23.1}, "structure": {"cell": {"a": 7.142, "b": 12.321, "c": 7.128, "beta": 109.56}, "sites": [["Sc", "2a", 0, 0, 0], ["Sc", "4g", 0, 0.3311, 0], ["Sc", "4h", 0, 0.1646, 0.5], ["Te", "4i", 0.256, 0, 0.7467], ["Te", "8j", 0.2445, 0.3366, 0.7452]], "relaxed_in": "r²SCAN+rVV10", "starting_structure": "a calculated one from the Alexandria database"}, "ground_state": {"method": "r²SCAN+rVV10", "program": "dft", "energy_above_hull_meV_per_atom": 29, "magnetic_order": "none"}, "notes_on_the_results": {"notes": ["The plasma frequency is 3.80 eV at 19° from the normal to the ab plane, 3.34 along b and 3.20 at 19° from a, with a root mean square of 3.46. On their own k-mesh, these sums have 0.57 states per eV and atom at the Fermi level.", "The resistivity times λ is 16.8 × 10⁻¹⁶ Ω m² at 18° from the normal to the ab plane, 21.4 along b and 23.1 at 18° from a, with a harmonic mean of 20.1.", "The remaining notes are on the crystal's structure and ground state.", "The crystal lies 29 meV per atom above another structure of this formula, one built by analogy with a form of Zr₅Te₆, in space group P-3m1."]}, "run_times": {"this_property": ["r²SCAN+rVV10 single point with band energies, 7 runs (11 atoms, 180 k-points): from 14 s (bands at 84 k-points) to 76 s (bands at 1,550 k-points) on 16 vCPUs (AMD EPYC), summing to 3.9 min.", "BoltzTraP2, band interpolation and Boltzmann transport, 4 runs (11 atoms): from 4 s (6 bands, 84 irreducible k-points) to 16 s (6 bands, 1,550 irreducible k-points) on 4 vCPUs (AMD EPYC), summing to 30 s.", "Together these used 64 vCPU-minutes."]}}